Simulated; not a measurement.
{"formula": "Ba4RhAu", "space_group": "P2_1/c", "property": "plasma frequency and Fermi velocity", "method": {"name": "r²SCAN", "program": "The DFT code and BoltzTraP2 26.3.1", "known_error": "In our tests on 28 metals, its plasma frequencies missed the measured ones by 13% in the median and were mostly too high, most of all in the magnets Fe and FeSn, at 1.7 and 2.6 times the measured."}, "notes": ["BoltzTraP2 interpolated the bands from 302 irreducible k-points. The sums over the Fermi surface are at 300 K, without spin–orbit coupling. The plasma frequency is Drude's, unscreened. All electrons are taken to have one mean free path λ, which isn't calculated. Correlations that make electrons heavier are left out."], "values": {"plasma_frequency_eV": 1.76, "rms_fermi_velocity_1e5_m_per_s": 3.69, "resistivity_times_mean_free_path_1e-16_ohm_m2": 60.6, "lowest_plasma_frequency_eV": 1.68, "highest_plasma_frequency_eV": 1.8, "resistivity_times_mean_free_path_along_best_axis_1e-16_ohm_m2": 57.1, "resistivity_times_mean_free_path_along_worst_axis_1e-16_ohm_m2": 68.5}, "structure": {"cell": {"a": 8.868, "b": 7.575, "c": 8.877, "beta": 115.7}, "sites": [["Ba", "4e", 0.139, 0.2176, 0.3352], ["Ba", "4e", 0.3325, 0.6854, 0.6338], ["Rh", "2a", 0, 0, 0], ["Au", "2d", 0.5, 0, 0.5]], "relaxed_in": "r²SCAN", "starting_structure": "a calculated one from the Alexandria database"}, "ground_state": {"method": "r²SCAN", "program": "dft", "energy_above_hull_meV_per_atom": 0, "magnetic_order": "none"}, "notes_on_the_results": {"notes": ["The plasma frequency is 1.80 eV at 10° from [10−1], 1.78 along b and 1.68 at 10° from [101], with a root mean square of 1.76. On their own k-mesh, these sums have 0.39 states per eV and atom at the Fermi level.", "The resistivity times λ is 57.1 × 10⁻¹⁶ Ω m² at 2° from [10−1], 57.5 along b and 68.5 at 2° from [101], with a harmonic mean of 60.6."]}, "run_times": {"this_property": ["r²SCAN single point with band energies, 5 runs (12 atoms, 90 k-points): from 21 s (bands at 44 k-points) to 58 s (bands at 320 k-points) on 16 vCPUs (AMD EPYC), summing to 3.1 min.", "BoltzTraP2, band interpolation and Boltzmann transport, 3 runs (12 atoms, 7 bands): from 2 s (112 irreducible k-points) to 3 s (44 irreducible k-points) on 4 vCPUs (AMD EPYC), summing to 7 s.", "Together these used 50 vCPU-minutes."]}}